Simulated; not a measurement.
{"series": "Dopants on 1.56% of the Si sites of Si (7.7×10²⁰ cm⁻³)", "what_changes": "the dopant", "about": "These values are gathered from the members' own records, and the series may have further members that aren't given here. A pair of members is compared in the methods that have both. The methods disagree on it if two put it in opposite orders, each by more than any stated margin, and it's otherwise too close to tell if one is within that margin. Signs are counted likewise. A percentage is null where the mean size is within the margin. Agreement between methods doesn't show that they're right.", "quantities": [{"quantity": "free electrons for each dopant, with holes negative", "methods_and_checks": ["Plane-wave PAW calculations in VASP 6.6.1 (our patched build) of ordered supercells with the undoped lattice, on r²SCAN's structures (with rVV10 in a layered host), with no spin–orbit coupling. Our own script unfolds their bands onto the host's."], "members": [{"member": "Be", "note": "In LAK it mixes so much with the band that its mass is rough.", "HSE06": -2.0, "r²SCAN": -2.0, "TASK": -2.0, "LAK": -2.0}, {"member": "B", "HSE06": -1.0, "r²SCAN": -1.0, "TASK": -1.0, "LAK": -1.0}, {"member": "C", "HSE06": 0.0, "r²SCAN": 0.0, "TASK": 0.0, "LAK": 0.0}, {"member": "N", "note": "It lowers its site's symmetry to the point group 3m. Another site or form lies close, and the other methods might prefer it. In HSE06, r²SCAN, TASK and LAK it has a moment. In TASK a band edge isn't well defined. In HSE06, r²SCAN and LAK other states lie between the host's edges, so the cell's own gap is narrower.", "HSE06": 0.0, "r²SCAN": 0.0, "TASK": 0.0, "LAK": 0.0}, {"member": "O", "note": "It lowers its site's symmetry to the point group mm2. In HSE06, r²SCAN, TASK and LAK other states lie between the host's edges, so the cell's own gap is narrower.", "HSE06": 0.0, "r²SCAN": 0.0, "TASK": 0.0, "LAK": 0.0}, {"member": "Mg", "note": "In HSE06, r²SCAN, TASK and LAK it has a moment. In HSE06, r²SCAN, TASK and LAK its carriers are neither clearly free nor clearly bound. In HSE06, r²SCAN, TASK and LAK a band edge isn't well defined."}, {"member": "Al", "HSE06": -1.0, "r²SCAN": -1.0, "TASK": -1.0, "LAK": -1.0}, {"member": "S", "note": "In HSE06, r²SCAN, TASK and LAK its carriers are neither clearly free nor clearly bound. In HSE06, r²SCAN, TASK and LAK a band edge isn't well defined."}, {"member": "Ti", "HSE06": 0.0, "r²SCAN": 0.0, "TASK": 0.0, "LAK": 0.0}, {"member": "V", "note": "In HSE06, r²SCAN, TASK and LAK it has a moment. In HSE06, r²SCAN and TASK its carriers are neither clearly free nor clearly bound. In HSE06, r²SCAN, TASK and LAK a band edge isn't well defined.", "LAK": 0.0}, {"member": "Mn", "note": "In HSE06, r²SCAN, TASK and LAK it has a moment. In TASK its carriers are neither clearly free nor clearly bound. In HSE06, r²SCAN, TASK and LAK a band edge isn't well defined.", "HSE06": 0.0, "r²SCAN": 0.0, "LAK": 0.0}, {"member": "Zn", "note": "In HSE06 and LAK it has a moment. In HSE06 and LAK its carriers are neither clearly free nor clearly bound. In TASK its effect on the Fermi level is uncertain. In HSE06 and LAK a band edge isn't well defined. In TASK it mixes so much with the band that its mass is rough.", "r²SCAN": -2.0, "TASK": -2.0}, {"member": "Ga", "HSE06": -1.0, "r²SCAN": -1.0, "TASK": -1.0, "LAK": -1.0}, {"member": "Ge", "HSE06": 0.0, "r²SCAN": 0.0, "TASK": 0.0, "LAK": 0.0}, {"member": "As", "HSE06": 1.0, "r²SCAN": 1.0, "TASK": 1.0, "LAK": 1.0}, {"member": "Se", "note": "In HSE06, r²SCAN, TASK and LAK its carriers are neither clearly free nor clearly bound. In HSE06, r²SCAN, TASK and LAK a band edge isn't well defined."}, {"member": "Cd", "note": "In HSE06, r²SCAN, TASK and LAK it has a moment. In HSE06, r²SCAN, TASK and LAK its carriers are neither clearly free nor clearly bound. In HSE06, r²SCAN, TASK and LAK a band edge isn't well defined."}, {"member": "In", "note": "In LAK it mixes so much with the band that its mass is rough.", "HSE06": -1.0, "r²SCAN": -1.0, "TASK": -1.0, "LAK": -1.0}, {"member": "Sn", "HSE06": 0.0, "r²SCAN": 0.0, "TASK": 0.0, "LAK": 0.0}, {"member": "Sb", "HSE06": 1.0, "r²SCAN": 1.0, "TASK": 1.0, "LAK": 1.0}, {"member": "Te", "note": "In r²SCAN it mixes so much with the band that its mass is rough.", "HSE06": 2.0, "r²SCAN": 2.0, "TASK": 2.0, "LAK": 2.0}, {"member": "Tl", "note": "In HSE06, r²SCAN, TASK and LAK it mixes so much with the band that its mass is rough.", "HSE06": -1.0, "r²SCAN": -1.0, "TASK": -1.0, "LAK": -1.0}, {"member": "Pb", "HSE06": 0.0, "r²SCAN": 0.0, "TASK": 0.0, "LAK": 0.0}, {"member": "Bi", "note": "In TASK and LAK it mixes so much with the band that its mass is rough.", "HSE06": 1.0, "r²SCAN": 1.0, "TASK": 1.0, "LAK": 1.0}], "agreement": {"margin": 0.15, "all methods": {"on_each_member's_sign": {"agree": 11, "disagree": 0, "too_close_to_tell": 8}, "on_each_pair's_order": {"agree": 128, "disagree": 0, "too_close_to_tell": 42}}, "LAK against r²SCAN": {"on_each_member's_sign": {"agree": 10, "disagree": 0, "too_close_to_tell": 8}, "on_each_pair's_order": {"agree": 112, "disagree": 0, "too_close_to_tell": 41}, "mean_difference": 0.0, "mean_absolute_difference_as_percent_of_the_mean_size": 0.0, "mean_absolute_difference_in_changes_between_members_as_percent_of_their_mean_size": 0.0}, "HSE06 against r²SCAN": {"on_each_member's_sign": {"agree": 10, "disagree": 0, "too_close_to_tell": 8}, "on_each_pair's_order": {"agree": 112, "disagree": 0, "too_close_to_tell": 41}, "mean_difference": 0.0, "mean_absolute_difference_as_percent_of_the_mean_size": 0.0, "mean_absolute_difference_in_changes_between_members_as_percent_of_their_mean_size": 0.0}, "TASK against r²SCAN": {"on_each_member's_sign": {"agree": 11, "disagree": 0, "too_close_to_tell": 7}, "on_each_pair's_order": {"agree": 118, "disagree": 0, "too_close_to_tell": 35}, "mean_difference": 0.0, "mean_absolute_difference_as_percent_of_the_mean_size": 0.0, "mean_absolute_difference_in_changes_between_members_as_percent_of_their_mean_size": 0.0}}}, {"quantity": "the gap between the cell's own filled and empty bands, at the undoped lattice, in eV", "methods_and_checks": ["Plane-wave PAW calculations in VASP 6.6.1 (our patched build) of ordered supercells with the undoped lattice, on r²SCAN's structures (with rVV10 in a layered host), with no spin–orbit coupling. Our own script unfolds their bands onto the host's. It's over the k-points that were run, and counts the dopant's own bands. It's negative where they overlap, and isn't given where the carriers are clearly free or a band is partly filled."], "members": [{"member": "Be", "note": "In LAK it mixes so much with the band that its mass is rough."}, {"member": "C", "HSE06": 1.14, "r²SCAN": 0.774, "TASK": 1.016, "LAK": 1.129}, {"member": "N", "note": "It lowers its site's symmetry to the point group 3m. Another site or form lies close, and the other methods might prefer it. In HSE06, r²SCAN, TASK and LAK it has a moment. In TASK a band edge isn't well defined. In HSE06, r²SCAN and LAK other states lie between the host's edges, so the cell's own gap is narrower.", "HSE06": 0.679, "r²SCAN": 0.344, "TASK": 0.558, "LAK": 0.646}, {"member": "O", "note": "It lowers its site's symmetry to the point group mm2. In HSE06, r²SCAN, TASK and LAK other states lie between the host's edges, so the cell's own gap is narrower.", "HSE06": 0.671, "r²SCAN": 0.353, "TASK": 0.428, "LAK": 0.527}, {"member": "Mg", "note": "In HSE06, r²SCAN, TASK and LAK it has a moment. In HSE06, r²SCAN, TASK and LAK its carriers are neither clearly free nor clearly bound. In HSE06, r²SCAN, TASK and LAK a band edge isn't well defined.", "HSE06": -0.299, "LAK": -0.281}, {"member": "S", "note": "In HSE06, r²SCAN, TASK and LAK its carriers are neither clearly free nor clearly bound. In HSE06, r²SCAN, TASK and LAK a band edge isn't well defined.", "HSE06": 0.026, "LAK": -0.086}, {"member": "Ti", "HSE06": 1.182, "r²SCAN": 0.719, "TASK": 0.965, "LAK": 1.033}, {"member": "V", "note": "In HSE06, r²SCAN, TASK and LAK it has a moment. In HSE06, r²SCAN and TASK its carriers are neither clearly free nor clearly bound. In HSE06, r²SCAN, TASK and LAK a band edge isn't well defined."}, {"member": "Mn", "note": "In HSE06, r²SCAN, TASK and LAK it has a moment. In TASK its carriers are neither clearly free nor clearly bound. In HSE06, r²SCAN, TASK and LAK a band edge isn't well defined.", "HSE06": -0.383}, {"member": "Zn", "note": "In HSE06 and LAK it has a moment. In HSE06 and LAK its carriers are neither clearly free nor clearly bound. In TASK its effect on the Fermi level is uncertain. In HSE06 and LAK a band edge isn't well defined. In TASK it mixes so much with the band that its mass is rough.", "HSE06": -0.453}, {"member": "Ge", "HSE06": 1.135, "r²SCAN": 0.773, "TASK": 1.019, "LAK": 1.13}, {"member": "Se", "note": "In HSE06, r²SCAN, TASK and LAK its carriers are neither clearly free nor clearly bound. In HSE06, r²SCAN, TASK and LAK a band edge isn't well defined.", "HSE06": 0.024, "TASK": -0.102, "LAK": -0.091}, {"member": "Cd", "note": "In HSE06, r²SCAN, TASK and LAK it has a moment. In HSE06, r²SCAN, TASK and LAK its carriers are neither clearly free nor clearly bound. In HSE06, r²SCAN, TASK and LAK a band edge isn't well defined.", "HSE06": -0.388}, {"member": "In", "note": "In LAK it mixes so much with the band that its mass is rough."}, {"member": "Sn", "HSE06": 1.101, "r²SCAN": 0.742, "TASK": 0.982, "LAK": 1.092}, {"member": "Te", "note": "In r²SCAN it mixes so much with the band that its mass is rough."}, {"member": "Tl", "note": "In HSE06, r²SCAN, TASK and LAK it mixes so much with the band that its mass is rough."}, {"member": "Pb", "HSE06": 1.064, "r²SCAN": 0.707, "TASK": 0.942, "LAK": 1.048}, {"member": "Bi", "note": "In TASK and LAK it mixes so much with the band that its mass is rough."}], "agreement": {"margin": 0.01, "all methods": {"on_each_member's_sign": {"agree": 8, "disagree": 2}, "on_each_pair's_order": {"agree": 38, "disagree": 4, "too_close_to_tell": 3}}, "LAK against HSE06": {"on_each_member's_sign": {"agree": 8, "disagree": 2}, "on_each_pair's_order": {"agree": 38, "disagree": 4, "too_close_to_tell": 3}, "mean_difference": -0.0576, "mean_absolute_difference_as_percent_of_the_mean_size": 8.4, "mean_absolute_difference_in_changes_between_members_as_percent_of_their_mean_size": 11.7}, "TASK against HSE06": {"on_each_member's_sign": {"agree": 7, "disagree": 1}, "on_each_pair's_order": {"agree": 23, "disagree": 3, "too_close_to_tell": 2}, "mean_difference": -0.149, "mean_absolute_difference_as_percent_of_the_mean_size": 17.0, "mean_absolute_difference_in_changes_between_members_as_percent_of_their_mean_size": 11.8}, "r²SCAN against HSE06": {"on_each_member's_sign": {"agree": 7, "disagree": 0}, "on_each_pair's_order": {"agree": 16, "disagree": 3, "too_close_to_tell": 2}, "mean_difference": -0.366, "mean_absolute_difference_as_percent_of_the_mean_size": 36.7, "mean_absolute_difference_in_changes_between_members_as_percent_of_their_mean_size": 19.9}}}, {"quantity": "the change in the gap between the host's band edges, at the undoped lattice, in eV", "methods_and_checks": ["Plane-wave PAW calculations in VASP 6.6.1 (our patched build) of ordered supercells with the undoped lattice, on r²SCAN's structures (with rVV10 in a layered host), with no spin–orbit coupling. Our own script unfolds their bands onto the host's. None of these functionals has the carriers' dynamical screening, which narrows a real doped crystal's gap, and only the hybrid has part of their exchange. The gap's narrowing by carriers missed our check: for Si in β-Ga₂O₃ and Zn in GaAs, HSE06 gave only about 12% of that inferred from measurements, and the meta-GGAs about 5%. For 11 isovalent dopants in tetrahedral hosts and In₂O₃, HSE06's change of gap, with the lattice free, always had the measured sign, and a median error of 0.02 eV, or 18% (15 to 34% in the meta-GGAs). It missed our check on the differences between one host's dopants. The array's shape matters. For 147 dopants in two shapes of cell, scaled to one concentration, r²SCAN's change of gap differed by a median of 0.012 eV (28% of it), and for one in ten by over 0.04 eV, or more than its own size. The edges are the host's own, at Γ and at 0.83 of the way from Γ to X, and each is the mean of any states that the dopant splits, at one k-point of the cell. Its own states, a split-off one or another valley may lie further into the gap."], "members": [{"member": "Be", "note": "In LAK it mixes so much with the band that its mass is rough.", "HSE06": -0.166, "r²SCAN": -0.111, "TASK": -0.128, "LAK": -0.124}, {"member": "B", "HSE06": -0.039, "r²SCAN": -0.013, "TASK": -0.017, "LAK": -0.013}, {"member": "C", "HSE06": -0.002, "r²SCAN": -0.005, "TASK": -0.008, "LAK": -0.008}, {"member": "N", "note": "It lowers its site's symmetry to the point group 3m. Another site or form lies close, and the other methods might prefer it. In HSE06, r²SCAN, TASK and LAK it has a moment. In TASK a band edge isn't well defined. In HSE06, r²SCAN and LAK other states lie between the host's edges, so the cell's own gap is narrower.", "HSE06": -0.02, "r²SCAN": -0.02, "LAK": -0.04}, {"member": "O", "note": "It lowers its site's symmetry to the point group mm2. In HSE06, r²SCAN, TASK and LAK other states lie between the host's edges, so the cell's own gap is narrower.", "HSE06": 0.105, "r²SCAN": 0.113, "TASK": 0.114, "LAK": 0.082}, {"member": "Mg", "note": "In HSE06, r²SCAN, TASK and LAK it has a moment. In HSE06, r²SCAN, TASK and LAK its carriers are neither clearly free nor clearly bound. In HSE06, r²SCAN, TASK and LAK a band edge isn't well defined."}, {"member": "Al", "HSE06": -0.096, "r²SCAN": -0.068, "TASK": -0.072, "LAK": -0.076}, {"member": "S", "note": "In HSE06, r²SCAN, TASK and LAK its carriers are neither clearly free nor clearly bound. In HSE06, r²SCAN, TASK and LAK a band edge isn't well defined."}, {"member": "Ti", "HSE06": 0.042, "r²SCAN": -0.017, "TASK": -0.021, "LAK": -0.066}, {"member": "V", "note": "In HSE06, r²SCAN, TASK and LAK it has a moment. In HSE06, r²SCAN and TASK its carriers are neither clearly free nor clearly bound. In HSE06, r²SCAN, TASK and LAK a band edge isn't well defined."}, {"member": "Mn", "note": "In HSE06, r²SCAN, TASK and LAK it has a moment. In TASK its carriers are neither clearly free nor clearly bound. In HSE06, r²SCAN, TASK and LAK a band edge isn't well defined."}, {"member": "Zn", "note": "In HSE06 and LAK it has a moment. In HSE06 and LAK its carriers are neither clearly free nor clearly bound. In TASK its effect on the Fermi level is uncertain. In HSE06 and LAK a band edge isn't well defined. In TASK it mixes so much with the band that its mass is rough.", "r²SCAN": -0.22, "TASK": -0.234}, {"member": "Ga", "HSE06": -0.098, "r²SCAN": -0.07, "TASK": -0.075, "LAK": -0.079}, {"member": "Ge", "HSE06": -0.007, "r²SCAN": -0.005, "TASK": -0.006, "LAK": -0.007}, {"member": "As", "HSE06": -0.028, "r²SCAN": -0.013, "TASK": -0.025, "LAK": -0.016}, {"member": "Se", "note": "In HSE06, r²SCAN, TASK and LAK its carriers are neither clearly free nor clearly bound. In HSE06, r²SCAN, TASK and LAK a band edge isn't well defined."}, {"member": "Cd", "note": "In HSE06, r²SCAN, TASK and LAK it has a moment. In HSE06, r²SCAN, TASK and LAK its carriers are neither clearly free nor clearly bound. In HSE06, r²SCAN, TASK and LAK a band edge isn't well defined."}, {"member": "In", "note": "In LAK it mixes so much with the band that its mass is rough.", "HSE06": -0.176, "r²SCAN": -0.146, "TASK": -0.155, "LAK": -0.17}, {"member": "Sn", "HSE06": -0.041, "r²SCAN": -0.037, "TASK": -0.042, "LAK": -0.045}, {"member": "Sb", "HSE06": -0.037, "r²SCAN": -0.019, "TASK": -0.032, "LAK": -0.022}, {"member": "Te", "note": "In r²SCAN it mixes so much with the band that its mass is rough.", "HSE06": -0.133, "r²SCAN": -0.082, "TASK": -0.127, "LAK": -0.109}, {"member": "Tl", "note": "In HSE06, r²SCAN, TASK and LAK it mixes so much with the band that its mass is rough.", "HSE06": -0.222, "r²SCAN": -0.187, "TASK": -0.2, "LAK": -0.226}, {"member": "Pb", "HSE06": -0.078, "r²SCAN": -0.072, "TASK": -0.082, "LAK": -0.089}, {"member": "Bi", "note": "In TASK and LAK it mixes so much with the band that its mass is rough.", "HSE06": -0.082, "r²SCAN": -0.058, "TASK": -0.089, "LAK": -0.075}], "agreement": {"margin": 0.01, "all methods": {"on_each_member's_sign": {"agree": 15, "disagree": 1, "too_close_to_tell": 2}, "on_each_pair's_order": {"agree": 120, "disagree": 12, "too_close_to_tell": 20}}, "HSE06 against r²SCAN": {"on_each_member's_sign": {"agree": 14, "disagree": 1, "too_close_to_tell": 2}, "on_each_pair's_order": {"agree": 110, "disagree": 2, "too_close_to_tell": 24}, "mean_difference": -0.0158, "mean_absolute_difference_as_percent_of_the_mean_size": 37.8, "mean_absolute_difference_in_changes_between_members_as_percent_of_their_mean_size": 37.7}, "TASK against r²SCAN": {"on_each_member's_sign": {"agree": 15, "disagree": 0, "too_close_to_tell": 2}, "on_each_pair's_order": {"agree": 116, "disagree": 1, "too_close_to_tell": 19}, "mean_difference": -0.0111, "mean_absolute_difference_as_percent_of_the_mean_size": 15.5, "mean_absolute_difference_in_changes_between_members_as_percent_of_their_mean_size": 13.6}, "LAK against r²SCAN": {"on_each_member's_sign": {"agree": 15, "disagree": 0, "too_close_to_tell": 2}, "on_each_pair's_order": {"agree": 111, "disagree": 1, "too_close_to_tell": 24}, "mean_difference": -0.0161, "mean_absolute_difference_as_percent_of_the_mean_size": 26.4, "mean_absolute_difference_in_changes_between_members_as_percent_of_their_mean_size": 22.1}}}, {"quantity": "the change in the gap once the lattice is free, in eV", "methods_and_checks": ["Plane-wave PAW calculations in VASP 6.6.1 (our patched build) of ordered supercells with the undoped lattice, on r²SCAN's structures (with rVV10 in a layered host), with no spin–orbit coupling. Our own script unfolds their bands onto the host's. None of these functionals has the carriers' dynamical screening, which narrows a real doped crystal's gap, and only the hybrid has part of their exchange. The gap's narrowing by carriers missed our check: for Si in β-Ga₂O₃ and Zn in GaAs, HSE06 gave only about 12% of that inferred from measurements, and the meta-GGAs about 5%. For 11 isovalent dopants in tetrahedral hosts and In₂O₃, HSE06's change of gap, with the lattice free, always had the measured sign, and a median error of 0.02 eV, or 18% (15 to 34% in the meta-GGAs). It missed our check on the differences between one host's dopants. The array's shape matters. For 147 dopants in two shapes of cell, scaled to one concentration, r²SCAN's change of gap differed by a median of 0.012 eV (28% of it), and for one in ten by over 0.04 eV, or more than its own size. The edges are the host's own, at Γ and at 0.83 of the way from Γ to X, and each is the mean of any states that the dopant splits, at one k-point of the cell. Its own states, a split-off one or another valley may lie further into the gap. To that is added the undoped host's change of gap, in r²SCAN, under the strain that would free the doped cell."], "members": [{"member": "Be", "note": "In LAK it mixes so much with the band that its mass is rough.", "HSE06": -0.175, "r²SCAN": -0.12, "TASK": -0.137, "LAK": -0.133}, {"member": "B", "HSE06": -0.062, "r²SCAN": -0.037, "TASK": -0.041, "LAK": -0.036}, {"member": "C", "HSE06": -0.033, "r²SCAN": -0.037, "TASK": -0.039, "LAK": -0.04}, {"member": "N", "note": "It lowers its site's symmetry to the point group 3m. Another site or form lies close, and the other methods might prefer it. In HSE06, r²SCAN, TASK and LAK it has a moment. In TASK a band edge isn't well defined. In HSE06, r²SCAN and LAK other states lie between the host's edges, so the cell's own gap is narrower.", "HSE06": -0.044, "r²SCAN": -0.043, "LAK": -0.064}, {"member": "O", "note": "It lowers its site's symmetry to the point group mm2. In HSE06, r²SCAN, TASK and LAK other states lie between the host's edges, so the cell's own gap is narrower.", "HSE06": 0.091, "r²SCAN": 0.099, "TASK": 0.1, "LAK": 0.068}, {"member": "Mg", "note": "In HSE06, r²SCAN, TASK and LAK it has a moment. In HSE06, r²SCAN, TASK and LAK its carriers are neither clearly free nor clearly bound. In HSE06, r²SCAN, TASK and LAK a band edge isn't well defined."}, {"member": "Al", "HSE06": -0.089, "r²SCAN": -0.061, "TASK": -0.065, "LAK": -0.069}, {"member": "S", "note": "In HSE06, r²SCAN, TASK and LAK its carriers are neither clearly free nor clearly bound. In HSE06, r²SCAN, TASK and LAK a band edge isn't well defined."}, {"member": "Ti", "HSE06": 0.054, "r²SCAN": -0.005, "TASK": -0.008, "LAK": -0.053}, {"member": "V", "note": "In HSE06, r²SCAN, TASK and LAK it has a moment. In HSE06, r²SCAN and TASK its carriers are neither clearly free nor clearly bound. In HSE06, r²SCAN, TASK and LAK a band edge isn't well defined."}, {"member": "Mn", "note": "In HSE06, r²SCAN, TASK and LAK it has a moment. In TASK its carriers are neither clearly free nor clearly bound. In HSE06, r²SCAN, TASK and LAK a band edge isn't well defined."}, {"member": "Zn", "note": "In HSE06 and LAK it has a moment. In HSE06 and LAK its carriers are neither clearly free nor clearly bound. In TASK its effect on the Fermi level is uncertain. In HSE06 and LAK a band edge isn't well defined. In TASK it mixes so much with the band that its mass is rough.", "r²SCAN": -0.219, "TASK": -0.232}, {"member": "Ga", "HSE06": -0.094, "r²SCAN": -0.066, "TASK": -0.071, "LAK": -0.075}, {"member": "Ge", "HSE06": -0.004, "r²SCAN": -0.002, "TASK": -0.003, "LAK": -0.004}, {"member": "As", "HSE06": -0.028, "r²SCAN": -0.013, "TASK": -0.025, "LAK": -0.016}, {"member": "Se", "note": "In HSE06, r²SCAN, TASK and LAK its carriers are neither clearly free nor clearly bound. In HSE06, r²SCAN, TASK and LAK a band edge isn't well defined."}, {"member": "Cd", "note": "In HSE06, r²SCAN, TASK and LAK it has a moment. In HSE06, r²SCAN, TASK and LAK its carriers are neither clearly free nor clearly bound. In HSE06, r²SCAN, TASK and LAK a band edge isn't well defined."}, {"member": "In", "note": "In LAK it mixes so much with the band that its mass is rough.", "HSE06": -0.161, "r²SCAN": -0.13, "TASK": -0.14, "LAK": -0.155}, {"member": "Sn", "HSE06": -0.025, "r²SCAN": -0.022, "TASK": -0.026, "LAK": -0.029}, {"member": "Sb", "HSE06": -0.024, "r²SCAN": -0.006, "TASK": -0.019, "LAK": -0.01}, {"member": "Te", "note": "In r²SCAN it mixes so much with the band that its mass is rough.", "HSE06": -0.119, "r²SCAN": -0.069, "TASK": -0.114, "LAK": -0.096}, {"member": "Tl", "note": "In HSE06, r²SCAN, TASK and LAK it mixes so much with the band that its mass is rough.", "HSE06": -0.206, "r²SCAN": -0.171, "TASK": -0.183, "LAK": -0.21}, {"member": "Pb", "HSE06": -0.059, "r²SCAN": -0.052, "TASK": -0.063, "LAK": -0.07}, {"member": "Bi", "note": "In TASK and LAK it mixes so much with the band that its mass is rough.", "HSE06": -0.064, "r²SCAN": -0.04, "TASK": -0.071, "LAK": -0.057}], "agreement": {"margin": 0.01, "all methods": {"on_each_member's_sign": {"agree": 15, "disagree": 1, "too_close_to_tell": 2}, "on_each_pair's_order": {"agree": 119, "disagree": 8, "too_close_to_tell": 25}}, "HSE06 against r²SCAN": {"on_each_member's_sign": {"agree": 14, "disagree": 0, "too_close_to_tell": 3}, "on_each_pair's_order": {"agree": 112, "disagree": 0, "too_close_to_tell": 24}, "mean_difference": -0.0157, "mean_absolute_difference_as_percent_of_the_mean_size": 40.4, "mean_absolute_difference_in_changes_between_members_as_percent_of_their_mean_size": 41.7}, "TASK against r²SCAN": {"on_each_member's_sign": {"agree": 14, "disagree": 0, "too_close_to_tell": 3}, "on_each_pair's_order": {"agree": 117, "disagree": 0, "too_close_to_tell": 19}, "mean_difference": -0.0109, "mean_absolute_difference_as_percent_of_the_mean_size": 16.4, "mean_absolute_difference_in_changes_between_members_as_percent_of_their_mean_size": 14.6}, "LAK against r²SCAN": {"on_each_member's_sign": {"agree": 14, "disagree": 0, "too_close_to_tell": 3}, "on_each_pair's_order": {"agree": 111, "disagree": 3, "too_close_to_tell": 22}, "mean_difference": -0.0161, "mean_absolute_difference_as_percent_of_the_mean_size": 28.4, "mean_absolute_difference_in_changes_between_members_as_percent_of_their_mean_size": 24.7}}}, {"quantity": "the Fermi level's depth into the valence band, in eV", "methods_and_checks": ["Plane-wave PAW calculations in VASP 6.6.1 (our patched build) of ordered supercells with the undoped lattice, on r²SCAN's structures (with rVV10 in a layered host), with no spin–orbit coupling. Our own script unfolds their bands onto the host's. The rise of the absorption edge, or of the Fermi level over the valence edge, missed our check: for 10 donors in oxides and GaN, HSE06's was always above the measured one, by a median of 0.24 eV, or 82%, and the meta-GGAs' by 0.23 to 0.29 eV. It had the right order in 39 of the 41 pairs of one lab's samples that differ by over 0.05 eV. Between two shapes of cell, for 120 donors and acceptors in r²SCAN, the dopant's effect on the Fermi level differed by a median of 0.006 eV (2% of its depth), and for one in ten by over 0.04 eV (9%). Its effect on the mass differed by under 4% of the mass for nine in ten."], "members": [{"member": "Be", "note": "In LAK it mixes so much with the band that its mass is rough.", "HSE06": 0.355, "r²SCAN": 0.35, "LAK": 0.337}, {"member": "B", "HSE06": 0.257, "r²SCAN": 0.255, "LAK": 0.252}, {"member": "Al", "HSE06": 0.241, "r²SCAN": 0.24, "LAK": 0.234}, {"member": "Zn", "note": "In HSE06 and LAK it has a moment. In HSE06 and LAK its carriers are neither clearly free nor clearly bound. In TASK its effect on the Fermi level is uncertain. In HSE06 and LAK a band edge isn't well defined. In TASK it mixes so much with the band that its mass is rough."}, {"member": "Ga", "HSE06": 0.247, "r²SCAN": 0.246, "LAK": 0.24}, {"member": "In", "note": "In LAK it mixes so much with the band that its mass is rough.", "HSE06": 0.229, "r²SCAN": 0.231, "LAK": 0.219}, {"member": "Tl", "note": "In HSE06, r²SCAN, TASK and LAK it mixes so much with the band that its mass is rough.", "HSE06": 0.226, "r²SCAN": 0.229, "LAK": 0.215}]}, {"quantity": "the holes' optical mass, in free electron masses", "methods_and_checks": ["Plane-wave PAW calculations in VASP 6.6.1 (our patched build) of ordered supercells with the undoped lattice, on r²SCAN's structures (with rVV10 in a layered host), with no spin–orbit coupling. Our own script unfolds their bands onto the host's. The masses missed our check against measured plasma energies: for 10 pairs of host and dopant, HSE06's median error was 32%, and the meta-GGAs' 19 to 34%. In HSE06, Mo in In₂O₃ got no mass, and counts as a miss. P in Ge was within 1%, Sn in In₂O₃ about 10% too light, C in GaAs 45% too heavy, and Nb in SrTiO₃ 65% too light. Two labs' masses for Al in ZnO themselves differ by a factor of 1.8. Between two shapes of cell, for 120 donors and acceptors in r²SCAN, the dopant's effect on the Fermi level differed by a median of 0.006 eV (2% of its depth), and for one in ten by over 0.04 eV (9%). Its effect on the mass differed by under 4% of the mass for nine in ten."], "members": [{"member": "Be", "note": "In LAK it mixes so much with the band that its mass is rough.", "HSE06": 0.396, "r²SCAN": 0.402, "TASK": 0.373, "LAK": 0.425}, {"member": "B", "HSE06": 0.362, "r²SCAN": 0.361, "TASK": 0.328, "LAK": 0.377}, {"member": "Al", "HSE06": 0.369, "r²SCAN": 0.368, "TASK": 0.335, "LAK": 0.386}, {"member": "Zn", "note": "In HSE06 and LAK it has a moment. In HSE06 and LAK its carriers are neither clearly free nor clearly bound. In TASK its effect on the Fermi level is uncertain. In HSE06 and LAK a band edge isn't well defined. In TASK it mixes so much with the band that its mass is rough.", "TASK": 0.393}, {"member": "Ga", "HSE06": 0.363, "r²SCAN": 0.361, "TASK": 0.329, "LAK": 0.379}, {"member": "In", "note": "In LAK it mixes so much with the band that its mass is rough.", "HSE06": 0.375, "r²SCAN": 0.373, "TASK": 0.34, "LAK": 0.395}, {"member": "Tl", "note": "In HSE06, r²SCAN, TASK and LAK it mixes so much with the band that its mass is rough.", "HSE06": 0.376, "r²SCAN": 0.373, "TASK": 0.341, "LAK": 0.396}], "agreement": {"margin": 0.03, "all methods": {"on_each_member's_sign": {"agree": 6, "disagree": 0}, "on_each_pair's_order": {"agree": 2, "disagree": 0, "too_close_to_tell": 13}}, "HSE06 against TASK": {"on_each_member's_sign": {"agree": 6, "disagree": 0}, "on_each_pair's_order": {"agree": 2, "disagree": 0, "too_close_to_tell": 13}, "mean_difference": 0.0325, "mean_absolute_difference_as_percent_of_the_mean_size": 9.5, "mean_absolute_difference_in_changes_between_members_as_percent_of_their_mean_size": null}, "r²SCAN against TASK": {"on_each_member's_sign": {"agree": 6, "disagree": 0}, "on_each_pair's_order": {"agree": 3, "disagree": 0, "too_close_to_tell": 12}, "mean_difference": 0.032, "mean_absolute_difference_as_percent_of_the_mean_size": 9.4, "mean_absolute_difference_in_changes_between_members_as_percent_of_their_mean_size": null}, "LAK against TASK": {"on_each_member's_sign": {"agree": 6, "disagree": 0}, "on_each_pair's_order": {"agree": 3, "disagree": 0, "too_close_to_tell": 12}, "mean_difference": 0.052, "mean_absolute_difference_as_percent_of_the_mean_size": 15.2, "mean_absolute_difference_in_changes_between_members_as_percent_of_their_mean_size": null}}}, {"quantity": "the holes' optical mass over that of the undoped host's rigid bands with as many, less one, in %", "methods_and_checks": ["Plane-wave PAW calculations in VASP 6.6.1 (our patched build) of ordered supercells with the undoped lattice, on r²SCAN's structures (with rVV10 in a layered host), with no spin–orbit coupling. Our own script unfolds their bands onto the host's. Between two shapes of cell, for 120 donors and acceptors in r²SCAN, the dopant's effect on the Fermi level differed by a median of 0.006 eV (2% of its depth), and for one in ten by over 0.04 eV (9%). Its effect on the mass differed by under 4% of the mass for nine in ten."], "members": [{"member": "Be", "note": "In LAK it mixes so much with the band that its mass is rough.", "HSE06": 2.0, "r²SCAN": 3.0, "TASK": 4.0, "LAK": 5.0}, {"member": "B", "HSE06": 0.0, "r²SCAN": 0.0, "TASK": 0.0, "LAK": 1.0}, {"member": "Al", "HSE06": 1.0, "r²SCAN": 2.0, "TASK": 2.0, "LAK": 3.0}, {"member": "Zn", "note": "In HSE06 and LAK it has a moment. In HSE06 and LAK its carriers are neither clearly free nor clearly bound. In TASK its effect on the Fermi level is uncertain. In HSE06 and LAK a band edge isn't well defined. In TASK it mixes so much with the band that its mass is rough.", "TASK": 10.0}, {"member": "Ga", "HSE06": 0.0, "r²SCAN": 0.0, "TASK": 1.0, "LAK": 1.0}, {"member": "In", "note": "In LAK it mixes so much with the band that its mass is rough.", "HSE06": 3.0, "r²SCAN": 4.0, "TASK": 4.0, "LAK": 6.0}, {"member": "Tl", "note": "In HSE06, r²SCAN, TASK and LAK it mixes so much with the band that its mass is rough.", "HSE06": 3.0, "r²SCAN": 4.0, "TASK": 4.0, "LAK": 6.0}], "agreement": {"margin": 8.0, "all methods": {"on_each_member's_sign": {"agree": 0, "disagree": 0, "too_close_to_tell": 6}, "on_each_pair's_order": {"agree": 0, "disagree": 0, "too_close_to_tell": 15}}, "HSE06 against TASK": {"on_each_member's_sign": {"agree": 0, "disagree": 0, "too_close_to_tell": 6}, "on_each_pair's_order": {"agree": 0, "disagree": 0, "too_close_to_tell": 15}, "mean_difference": -1.0, "mean_absolute_difference_as_percent_of_the_mean_size": null, "mean_absolute_difference_in_changes_between_members_as_percent_of_their_mean_size": null}, "r²SCAN against TASK": {"on_each_member's_sign": {"agree": 0, "disagree": 0, "too_close_to_tell": 6}, "on_each_pair's_order": {"agree": 0, "disagree": 0, "too_close_to_tell": 15}, "mean_difference": -0.333, "mean_absolute_difference_as_percent_of_the_mean_size": null, "mean_absolute_difference_in_changes_between_members_as_percent_of_their_mean_size": null}, "LAK against TASK": {"on_each_member's_sign": {"agree": 0, "disagree": 0, "too_close_to_tell": 6}, "on_each_pair's_order": {"agree": 0, "disagree": 0, "too_close_to_tell": 15}, "mean_difference": 1.17, "mean_absolute_difference_as_percent_of_the_mean_size": null, "mean_absolute_difference_in_changes_between_members_as_percent_of_their_mean_size": null}}}, {"quantity": "the lattice's mean linear strain over the dopants' density, in Å³", "methods_and_checks": ["r²SCAN in VASP 6.6.1 (our patched build): the stress of an ordered supercell, relaxed at the undoped lattice, over the host's stiffness. Against measured lattices, for 17 dopants in Si, Ge, diamond, GaAs, GaSb and two oxides, the median error in the strain over the dopants' density was 0.25 Å³, or 9%, with every sign right, which passed our check. In those oxides, Nb's in SrTiO₃ was 1% too large, and Sn's in In₂O₃ 37% too small. It has no layered host."], "members": [{"member": "Be", "note": "In LAK it mixes so much with the band that its mass is rough.", "r²SCAN": -2.24}, {"member": "B", "r²SCAN": -5.91}, {"member": "C", "r²SCAN": -8.02}, {"member": "N", "note": "It lowers its site's symmetry to the point group 3m. Another site or form lies close, and the other methods might prefer it. In HSE06, r²SCAN, TASK and LAK it has a moment. In TASK a band edge isn't well defined. In HSE06, r²SCAN and LAK other states lie between the host's edges, so the cell's own gap is narrower.", "r²SCAN": -5.9}, {"member": "O", "note": "It lowers its site's symmetry to the point group mm2. In HSE06, r²SCAN, TASK and LAK other states lie between the host's edges, so the cell's own gap is narrower.", "r²SCAN": -3.48}, {"member": "Mg", "note": "In HSE06, r²SCAN, TASK and LAK it has a moment. In HSE06, r²SCAN, TASK and LAK its carriers are neither clearly free nor clearly bound. In HSE06, r²SCAN, TASK and LAK a band edge isn't well defined.", "r²SCAN": 3.77}, {"member": "Al", "r²SCAN": 1.8}, {"member": "S", "note": "In HSE06, r²SCAN, TASK and LAK its carriers are neither clearly free nor clearly bound. In HSE06, r²SCAN, TASK and LAK a band edge isn't well defined.", "r²SCAN": -0.49}, {"member": "Ti", "r²SCAN": 3.2}, {"member": "V", "note": "In HSE06, r²SCAN, TASK and LAK it has a moment. In HSE06, r²SCAN and TASK its carriers are neither clearly free nor clearly bound. In HSE06, r²SCAN, TASK and LAK a band edge isn't well defined.", "r²SCAN": 2.16}, {"member": "Mn", "note": "In HSE06, r²SCAN, TASK and LAK it has a moment. In TASK its carriers are neither clearly free nor clearly bound. In HSE06, r²SCAN, TASK and LAK a band edge isn't well defined.", "r²SCAN": 1.12}, {"member": "Zn", "note": "In HSE06 and LAK it has a moment. In HSE06 and LAK its carriers are neither clearly free nor clearly bound. In TASK its effect on the Fermi level is uncertain. In HSE06 and LAK a band edge isn't well defined. In TASK it mixes so much with the band that its mass is rough.", "r²SCAN": 0.46}, {"member": "Ga", "r²SCAN": 0.92}, {"member": "Ge", "r²SCAN": 0.76}, {"member": "As", "r²SCAN": -0.02}, {"member": "Se", "note": "In HSE06, r²SCAN, TASK and LAK its carriers are neither clearly free nor clearly bound. In HSE06, r²SCAN, TASK and LAK a band edge isn't well defined.", "r²SCAN": 1.3}, {"member": "Cd", "note": "In HSE06, r²SCAN, TASK and LAK it has a moment. In HSE06, r²SCAN, TASK and LAK its carriers are neither clearly free nor clearly bound. In HSE06, r²SCAN, TASK and LAK a band edge isn't well defined.", "r²SCAN": 3.26}, {"member": "In", "note": "In LAK it mixes so much with the band that its mass is rough.", "r²SCAN": 3.93}, {"member": "Sn", "r²SCAN": 4.01}, {"member": "Sb", "r²SCAN": 3.19}, {"member": "Te", "note": "In r²SCAN it mixes so much with the band that its mass is rough.", "r²SCAN": 3.36}, {"member": "Tl", "note": "In HSE06, r²SCAN, TASK and LAK it mixes so much with the band that its mass is rough.", "r²SCAN": 4.17}, {"member": "Pb", "r²SCAN": 4.93}, {"member": "Bi", "note": "In TASK and LAK it mixes so much with the band that its mass is rough.", "r²SCAN": 4.56}]}, {"quantity": "the scattering potential for holes, in eV Å³", "methods_and_checks": ["Plane-wave PAW calculations in VASP 6.6.1 (our patched build) of ordered supercells with the undoped lattice, on r²SCAN's structures (with rVV10 in a layered host), with no spin–orbit coupling. Our own script unfolds their bands onto the host's. The array folds host states near the valence edge onto each other, and the dopant's self-consistent potential mixes them. The scattering potential is the root-mean-square matrix element between those that first become nearly level, about 0.29 eV from the edge and 0.58 Å⁻¹ apart, times the cell's volume. Where a second band is nearly level at the same wavevector, the mean includes the element with it too, which may be zero by symmetry. In the Born approximation the rate of scattering between them goes as its square. It isn't a mobility, and says nothing of scattering between other states. It's left out where the dopant mixes them strongly with further levels. It hasn't been checked against measurements."], "members": [{"member": "Be", "note": "In LAK it mixes so much with the band that its mass is rough.", "HSE06": 110.0, "r²SCAN": 100.0, "TASK": 110.0, "LAK": 110.0}, {"member": "B", "HSE06": 31.0, "r²SCAN": 30.0, "TASK": 33.0, "LAK": 31.0}, {"member": "Al", "HSE06": 81.0, "r²SCAN": 76.0, "TASK": 82.0, "LAK": 84.0}, {"member": "Zn", "note": "In HSE06 and LAK it has a moment. In HSE06 and LAK its carriers are neither clearly free nor clearly bound. In TASK its effect on the Fermi level is uncertain. In HSE06 and LAK a band edge isn't well defined. In TASK it mixes so much with the band that its mass is rough.", "r²SCAN": 160.0, "TASK": 180.0}, {"member": "Ga", "HSE06": 79.0, "r²SCAN": 73.0, "TASK": 80.0, "LAK": 81.0}, {"member": "In", "note": "In LAK it mixes so much with the band that its mass is rough.", "HSE06": 130.0, "r²SCAN": 120.0, "TASK": 130.0, "LAK": 140.0}, {"member": "Tl", "note": "In HSE06, r²SCAN, TASK and LAK it mixes so much with the band that its mass is rough.", "HSE06": 150.0, "r²SCAN": 140.0, "TASK": 150.0, "LAK": 160.0}], "agreement": {"margin": 10.0, "all methods": {"on_each_member's_sign": {"agree": 7, "disagree": 0}, "on_each_pair's_order": {"agree": 20, "disagree": 0, "too_close_to_tell": 1}}, "TASK against r²SCAN": {"on_each_member's_sign": {"agree": 7, "disagree": 0}, "on_each_pair's_order": {"agree": 20, "disagree": 0, "too_close_to_tell": 1}, "mean_difference": 9.43, "mean_absolute_difference_as_percent_of_the_mean_size": 9.4, "mean_absolute_difference_in_changes_between_members_as_percent_of_their_mean_size": 10.9}, "HSE06 against r²SCAN": {"on_each_member's_sign": {"agree": 6, "disagree": 0}, "on_each_pair's_order": {"agree": 14, "disagree": 0, "too_close_to_tell": 1}, "mean_difference": 7.0, "mean_absolute_difference_as_percent_of_the_mean_size": 7.8, "mean_absolute_difference_in_changes_between_members_as_percent_of_their_mean_size": 9.0}, "LAK against r²SCAN": {"on_each_member's_sign": {"agree": 6, "disagree": 0}, "on_each_pair's_order": {"agree": 14, "disagree": 0, "too_close_to_tell": 1}, "mean_difference": 11.2, "mean_absolute_difference_as_percent_of_the_mean_size": 12.4, "mean_absolute_difference_in_changes_between_members_as_percent_of_their_mean_size": 18.6}}}, {"quantity": "the scattering potential for electrons, in eV Å³", "methods_and_checks": ["Plane-wave PAW calculations in VASP 6.6.1 (our patched build) of ordered supercells with the undoped lattice, on r²SCAN's structures (with rVV10 in a layered host), with no spin–orbit coupling. Our own script unfolds their bands onto the host's. The array folds host states near the conduction edge onto each other, and the dopant's self-consistent potential mixes them. The scattering potential is the root-mean-square matrix element between those that first become nearly level, about 0.04 eV from the edge and 0.58 Å⁻¹ apart, times the cell's volume. Where a second band is nearly level at the same wavevector, the mean includes the element with it too, which may be zero by symmetry. In the Born approximation the rate of scattering between them goes as its square. It isn't a mobility, and says nothing of scattering between other states. It's left out where the dopant mixes them strongly with further levels. It hasn't been checked against measurements."], "members": [{"member": "C", "HSE06": 25.0, "r²SCAN": 25.0, "TASK": 33.0, "LAK": 24.0}, {"member": "O", "note": "It lowers its site's symmetry to the point group mm2. In HSE06, r²SCAN, TASK and LAK other states lie between the host's edges, so the cell's own gap is narrower.", "HSE06": 28.0, "r²SCAN": 24.0, "TASK": 23.0, "LAK": 22.0}, {"member": "Ti", "HSE06": 42.0}, {"member": "Mn", "note": "In HSE06, r²SCAN, TASK and LAK it has a moment. In TASK its carriers are neither clearly free nor clearly bound. In HSE06, r²SCAN, TASK and LAK a band edge isn't well defined.", "HSE06": 12.0, "r²SCAN": 21.0, "LAK": 23.0}, {"member": "Ge", "HSE06": 11.0, "r²SCAN": 12.0, "TASK": 16.0, "LAK": 12.0}, {"member": "As", "HSE06": 27.0, "r²SCAN": 24.0, "TASK": 31.0, "LAK": 25.0}, {"member": "Sn", "HSE06": 7.0, "r²SCAN": 9.0, "TASK": 15.0, "LAK": 9.0}, {"member": "Sb", "HSE06": 8.0, "r²SCAN": 8.0, "TASK": 15.0, "LAK": 8.0}, {"member": "Te", "note": "In r²SCAN it mixes so much with the band that its mass is rough.", "HSE06": 35.0, "r²SCAN": 21.0, "TASK": 37.0, "LAK": 28.0}, {"member": "Pb", "HSE06": 25.0, "r²SCAN": 27.0, "TASK": 37.0, "LAK": 30.0}, {"member": "Bi", "note": "In TASK and LAK it mixes so much with the band that its mass is rough.", "HSE06": 42.0, "r²SCAN": 40.0, "TASK": 58.0, "LAK": 47.0}], "agreement": {"margin": 10.0, "all methods": {"on_each_member's_sign": {"agree": 8, "disagree": 0, "too_close_to_tell": 2}, "on_each_pair's_order": {"agree": 19, "disagree": 0, "too_close_to_tell": 26}}, "r²SCAN against HSE06": {"on_each_member's_sign": {"agree": 8, "disagree": 0, "too_close_to_tell": 2}, "on_each_pair's_order": {"agree": 22, "disagree": 0, "too_close_to_tell": 23}, "mean_difference": -0.9, "mean_absolute_difference_as_percent_of_the_mean_size": 16.8, "mean_absolute_difference_in_changes_between_members_as_percent_of_their_mean_size": 44.6}, "LAK against HSE06": {"on_each_member's_sign": {"agree": 8, "disagree": 0, "too_close_to_tell": 2}, "on_each_pair's_order": {"agree": 22, "disagree": 0, "too_close_to_tell": 23}, "mean_difference": 0.8, "mean_absolute_difference_as_percent_of_the_mean_size": 18.2, "mean_absolute_difference_in_changes_between_members_as_percent_of_their_mean_size": 44.8}, "TASK against HSE06": {"on_each_member's_sign": {"agree": 7, "disagree": 0, "too_close_to_tell": 2}, "on_each_pair's_order": {"agree": 19, "disagree": 0, "too_close_to_tell": 17}, "mean_difference": 6.33, "mean_absolute_difference_as_percent_of_the_mean_size": 32.2, "mean_absolute_difference_in_changes_between_members_as_percent_of_their_mean_size": 48.6}}}, {"quantity": "the Fermi level's depth into the conduction band, in eV", "methods_and_checks": ["Plane-wave PAW calculations in VASP 6.6.1 (our patched build) of ordered supercells with the undoped lattice, on r²SCAN's structures (with rVV10 in a layered host), with no spin–orbit coupling. Our own script unfolds their bands onto the host's. The rise of the absorption edge, or of the Fermi level over the valence edge, missed our check: for 10 donors in oxides and GaN, HSE06's was always above the measured one, by a median of 0.24 eV, or 82%, and the meta-GGAs' by 0.23 to 0.29 eV. It had the right order in 39 of the 41 pairs of one lab's samples that differ by over 0.05 eV. Between two shapes of cell, for 120 donors and acceptors in r²SCAN, the dopant's effect on the Fermi level differed by a median of 0.006 eV (2% of its depth), and for one in ten by over 0.04 eV (9%). Its effect on the mass differed by under 4% of the mass for nine in ten."], "members": [{"member": "As", "HSE06": 0.23, "r²SCAN": 0.224, "TASK": 0.231, "LAK": 0.218}, {"member": "Sb", "HSE06": 0.238, "r²SCAN": 0.231, "TASK": 0.24, "LAK": 0.227}, {"member": "Te", "note": "In r²SCAN it mixes so much with the band that its mass is rough.", "r²SCAN": 0.318}, {"member": "Bi", "note": "In TASK and LAK it mixes so much with the band that its mass is rough.", "HSE06": 0.226, "r²SCAN": 0.221, "TASK": 0.226, "LAK": 0.213}], "agreement": {"margin": 0.03, "all methods": {"on_each_member's_sign": {"agree": 3, "disagree": 0}, "on_each_pair's_order": {"agree": 0, "disagree": 0, "too_close_to_tell": 3}}, "HSE06 against r²SCAN": {"on_each_member's_sign": {"agree": 3, "disagree": 0}, "on_each_pair's_order": {"agree": 0, "disagree": 0, "too_close_to_tell": 3}, "mean_difference": 0.006, "mean_absolute_difference_as_percent_of_the_mean_size": 2.7, "mean_absolute_difference_in_changes_between_members_as_percent_of_their_mean_size": null}, "TASK against r²SCAN": {"on_each_member's_sign": {"agree": 3, "disagree": 0}, "on_each_pair's_order": {"agree": 0, "disagree": 0, "too_close_to_tell": 3}, "mean_difference": 0.007, "mean_absolute_difference_as_percent_of_the_mean_size": 3.1, "mean_absolute_difference_in_changes_between_members_as_percent_of_their_mean_size": null}, "LAK against r²SCAN": {"on_each_member's_sign": {"agree": 3, "disagree": 0}, "on_each_pair's_order": {"agree": 0, "disagree": 0, "too_close_to_tell": 3}, "mean_difference": -0.006, "mean_absolute_difference_as_percent_of_the_mean_size": 2.7, "mean_absolute_difference_in_changes_between_members_as_percent_of_their_mean_size": null}}}, {"quantity": "the electrons' optical mass, in free electron masses", "methods_and_checks": ["Plane-wave PAW calculations in VASP 6.6.1 (our patched build) of ordered supercells with the undoped lattice, on r²SCAN's structures (with rVV10 in a layered host), with no spin–orbit coupling. Our own script unfolds their bands onto the host's. The masses missed our check against measured plasma energies: for 10 pairs of host and dopant, HSE06's median error was 32%, and the meta-GGAs' 19 to 34%. In HSE06, Mo in In₂O₃ got no mass, and counts as a miss. P in Ge was within 1%, Sn in In₂O₃ about 10% too light, C in GaAs 45% too heavy, and Nb in SrTiO₃ 65% too light. Two labs' masses for Al in ZnO themselves differ by a factor of 1.8. Between two shapes of cell, for 120 donors and acceptors in r²SCAN, the dopant's effect on the Fermi level differed by a median of 0.006 eV (2% of its depth), and for one in ten by over 0.04 eV (9%). Its effect on the mass differed by under 4% of the mass for nine in ten."], "members": [{"member": "As", "HSE06": 0.353, "r²SCAN": 0.366, "TASK": 0.355, "LAK": 0.384}, {"member": "Sb", "HSE06": 0.347, "r²SCAN": 0.358, "TASK": 0.346, "LAK": 0.373}, {"member": "Te", "note": "In r²SCAN it mixes so much with the band that its mass is rough.", "r²SCAN": 0.381}, {"member": "Bi", "note": "In TASK and LAK it mixes so much with the band that its mass is rough.", "HSE06": 0.346, "r²SCAN": 0.36, "TASK": 0.352, "LAK": 0.379}], "agreement": {"margin": 0.03, "all methods": {"on_each_member's_sign": {"agree": 3, "disagree": 0}, "on_each_pair's_order": {"agree": 0, "disagree": 0, "too_close_to_tell": 3}}, "HSE06 against r²SCAN": {"on_each_member's_sign": {"agree": 3, "disagree": 0}, "on_each_pair's_order": {"agree": 0, "disagree": 0, "too_close_to_tell": 3}, "mean_difference": -0.0127, "mean_absolute_difference_as_percent_of_the_mean_size": 3.5, "mean_absolute_difference_in_changes_between_members_as_percent_of_their_mean_size": null}, "TASK against r²SCAN": {"on_each_member's_sign": {"agree": 3, "disagree": 0}, "on_each_pair's_order": {"agree": 0, "disagree": 0, "too_close_to_tell": 3}, "mean_difference": -0.0103, "mean_absolute_difference_as_percent_of_the_mean_size": 2.9, "mean_absolute_difference_in_changes_between_members_as_percent_of_their_mean_size": null}, "LAK against r²SCAN": {"on_each_member's_sign": {"agree": 3, "disagree": 0}, "on_each_pair's_order": {"agree": 0, "disagree": 0, "too_close_to_tell": 3}, "mean_difference": 0.0173, "mean_absolute_difference_as_percent_of_the_mean_size": 4.8, "mean_absolute_difference_in_changes_between_members_as_percent_of_their_mean_size": null}}}, {"quantity": "the electrons' optical mass over that of the undoped host's rigid bands with as many, less one, in %", "methods_and_checks": ["Plane-wave PAW calculations in VASP 6.6.1 (our patched build) of ordered supercells with the undoped lattice, on r²SCAN's structures (with rVV10 in a layered host), with no spin–orbit coupling. Our own script unfolds their bands onto the host's. Between two shapes of cell, for 120 donors and acceptors in r²SCAN, the dopant's effect on the Fermi level differed by a median of 0.006 eV (2% of its depth), and for one in ten by over 0.04 eV (9%). Its effect on the mass differed by under 4% of the mass for nine in ten."], "members": [{"member": "As", "HSE06": 1.0, "r²SCAN": 2.0, "TASK": 3.0, "LAK": 3.0}, {"member": "Sb", "HSE06": -1.0, "r²SCAN": 0.0, "TASK": 0.0, "LAK": 0.0}, {"member": "Te", "note": "In r²SCAN it mixes so much with the band that its mass is rough.", "r²SCAN": 4.0}, {"member": "Bi", "note": "In TASK and LAK it mixes so much with the band that its mass is rough.", "HSE06": -1.0, "r²SCAN": 0.0, "TASK": 2.0, "LAK": 2.0}], "agreement": {"margin": 8.0, "all methods": {"on_each_member's_sign": {"agree": 0, "disagree": 0, "too_close_to_tell": 3}, "on_each_pair's_order": {"agree": 0, "disagree": 0, "too_close_to_tell": 3}}, "HSE06 against r²SCAN": {"on_each_member's_sign": {"agree": 0, "disagree": 0, "too_close_to_tell": 3}, "on_each_pair's_order": {"agree": 0, "disagree": 0, "too_close_to_tell": 3}, "mean_difference": -1.0, "mean_absolute_difference_as_percent_of_the_mean_size": null, "mean_absolute_difference_in_changes_between_members_as_percent_of_their_mean_size": null}, "TASK against r²SCAN": {"on_each_member's_sign": {"agree": 0, "disagree": 0, "too_close_to_tell": 3}, "on_each_pair's_order": {"agree": 0, "disagree": 0, "too_close_to_tell": 3}, "mean_difference": 1.0, "mean_absolute_difference_as_percent_of_the_mean_size": null, "mean_absolute_difference_in_changes_between_members_as_percent_of_their_mean_size": null}, "LAK against r²SCAN": {"on_each_member's_sign": {"agree": 0, "disagree": 0, "too_close_to_tell": 3}, "on_each_pair's_order": {"agree": 0, "disagree": 0, "too_close_to_tell": 3}, "mean_difference": 1.0, "mean_absolute_difference_as_percent_of_the_mean_size": null, "mean_absolute_difference_in_changes_between_members_as_percent_of_their_mean_size": null}}}]}